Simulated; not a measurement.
{"formula": "BaPdSn3", "space_group": "I4mm", "property": "Bader charges", "method": {"name": "r²SCAN, with Bader's analysis of the density", "program": "our DFT code", "known_error": "In our tests on over 100 crystals, our DFT code's and VASP's mean charges of an element differed by 0.01 e in the median, and by about 0.3 e at most, in perchlorates, where our DFT code's match a calculation with all the electrons."}, "notes": ["Sites are numbered by element in the order of the structure's list, and are given only where an element's atoms differ by 0.05 e or more.", "A Bader charge is not an oxidation state: in a salt it's usually smaller, and in an alloy it also counts how the atoms share the space.", "Our own script averages the atoms' charges, and gives any maximum of the density on a bond between two like atoms of a non-metal or metalloid to those atoms.", "Electrons between the atoms, as in an electride, count as an atom's unless the density has a maximum there.", "The values leave out spin–orbit coupling."], "values": {"mean_charges_e": {"Ba": 1.26, "Pd": -0.86, "Sn": -0.13}, "charges_of_unlike_sites_e": {"Sn1": -0.31, "Sn2": -0.04}, "mean_basin_volumes_Å3": {"Ba": 27.7, "Pd": 24.4, "Sn": 28.2}}, "structure": {"cell": {"a": 4.934, "c": 11.221}, "sites": [["Ba", "2a", 0, 0, 0], ["Pd", "2a", 0, 0, 0.3501], ["Sn", "2a", 0, 0, 0.5879], ["Sn", "4b", 0, 0.5, 0.2503]], "relaxed_in": "r²SCAN", "starting_structure": "a calculated one from the Materials Project"}, "ground_state": {"method": "r²SCAN", "program": "our DFT code", "energy_above_hull_meV_per_atom": 0, "magnetic_order": "none"}, "run_times": {"this_property": ["Our DFT code, r²SCAN single point with Bader charges (5 atoms, 600 k-points): 12 s on 4 vCPUs (AMD EPYC)."]}}